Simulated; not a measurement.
{"formula": "KNaCdO2", "space_group": "C2/c", "property": "orbital make-up of the electronic states", "method": {"name": "r²SCAN, with Löwdin's projections of the states", "program": "our DFT code", "known_error": "In our tests on 61 crystals, our DFT code and VASP agreed within 0.05 eV on a centre and 1 point on a share nine times in ten, but another choice of orbitals often changes a share by 10 to 60% of itself, and typically moves a centre by 0.1 eV, or by 0.3 for an early metal's d and 0.7 for a metal's p."}, "notes": ["Our DFT code projects the states on free atoms' orbitals, made orthogonal by Löwdin's method, and our own script averages over energy, so counts and shares are approximate.", "A shell's centre is the mean energy of the middle 80% of its filled states, over all its element's atoms, and its marks are the means around their 10% and 90% points. Its count includes its share of the bonds, so a formally empty shell has one too.", "What a shell has below the lowest energy that is counted, as in the 2s bands of N, O and F, is left out, so its count can be short.", "In our tests against measurement (in arXiv:1505.05245 and arXiv:2007.11150), r²SCAN put the d states of Zn and Cd 1.6 to 3.2 eV too high.", "Energies are from the valence-band top, and states are counted down to −12 eV, or −17 for K 3p and Cd 4d. A shell may have gaps between its marks, so its centre is a mean and needn't be a level. Weight in a distant band can pull a mark far out, and the centre too.", "The shares of the highest filled and the lowest empty state are means over any states that are degenerate with them. Those within 0.3 eV can differ, since a flatter band nearby can outweigh that state.", "The remaining notes are on the crystal's structure and ground state.", "The gap of an oxide of Zn, Cd, In or tetravalent Sn in r²SCAN is often half the real one."], "caution": "Some of these results are doubtful; see the notes after them.", "values": {"filled_shells": {"K 3p": {"electrons_per_atom": 6.0, "centre_eV": -13.16, "lower_mark_eV": -13.3, "upper_mark_eV": -13.0}, "Cd 4d": {"electrons_per_atom": 10.0, "centre_eV": -6.75, "lower_mark_eV": -7.0, "upper_mark_eV": -5.7}, "O 2p": {"electrons_per_atom": 5.3, "centre_eV": -1.21, "lower_mark_eV": -3.3, "upper_mark_eV": -0.4}}, "shares_within_0.3_eV_of_the_valence_band_top_percent": {"O 2p": 90, "Cd 4d": 7, "the rest": 3}, "shares_within_0.3_eV_of_the_conduction_band_bottom_percent": {"O 2p": 17, "Cd 4d": 1, "the rest": 83}, "shares_of_the_highest_filled_state_percent": {"O 2p": 91, "Cd 4d": 7, "the rest": 2}, "shares_of_the_lowest_empty_state_percent": {"O 2p": 12, "Cd 4d": 1, "the rest": 87}}, "structure": {"cell": {"a": 7.62, "b": 9.839, "c": 5.897, "beta": 129.12}, "sites": [["K", "4e", 0, 0.0997, 0.25], ["Na", "4e", 0, 0.4667, 0.25], ["Cd", "4e", 0, 0.7547, 0.25], ["O", "8f", 0.2159, 0.3762, 0.1493]], "relaxed_in": "r²SCAN", "starting_structure": "a calculated one, made by putting other elements into a structure from the Materials Project or the Crystallography Open Database and relaxing it with the learned potential PET-OMat"}, "ground_state": {"method": "r²SCAN", "program": "our DFT code", "energy_above_hull_meV_per_atom": 1, "magnetic_order": "none"}, "notes_on_the_results": {"notes": ["The highest energy at which K 3p holds most of the states is −12.96 eV, and the next band begins 5.55 eV above that.", "The rest of the states lies in shells that aren't named, such as most elements' outer s, or in no orbital, as between the atoms. At the conduction-band bottom it is so large that the named shells are a poor description. Most metals' empty p shells aren't projected on, so their neighbours' counts and shares take in part of that weight."]}, "run_times": {"this_property": ["Our DFT code, r²SCAN single point with density of states (10 atoms, 5×5×5 k-mesh, 11×11×11 k-mesh for the density of states): 36 s on 16 vCPUs (Intel Xeon)."]}}